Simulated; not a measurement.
{"formula": "TiNb2Te6", "space_group": "C2/m", "property": "one free layer's structure and bands, and the energy to peel it off the crystal", "method": {"name": "r²SCAN+rVV10", "program": "dft", "known_error": "Layers with moments or a Hubbard U are all but untested against measurement, and in our tests of r²SCAN+rVV10 on others its exfoliation energies lay within the wide scatter of measurements for three crystals and 35% under the one measurement for a fourth, and of gapless layers only graphene has been compared, whose work function it put 0.3 eV too low."}, "notes": ["The layer's values leave out spin–orbit coupling.", "The free layer keeps the order of spins that it has within the crystal, and no other was tried.", "r²SCAN can give a metal moments that the real one lacks, so the layer's may be false, and so may the bands that it has with them.", "The shortest contact between the crystal's layers is Te–Te.", "The layer was relaxed with about 14 Å of vacuum between its images, keeping its symmetry, and wasn't tested for distortions or unstable vibrations. Its cell is converged to about 0.3% by its stress, with any steps made between relaxations in fixed cells.", "The space group and the ground state are the bulk crystal's, as are the sizes of the errors in the later notes, though their warnings about the method hold for the layer too."], "caution": "The crystal's structure or ground state is in some doubt; see the notes after the results.", "structure": {"free_layer": {"layer_group_in_its_standard_setting": "c2/m11", "cell": {"a": 3.709, "b": 9.847, "gamma": 100.85}, "columns": ["element", "x", "y", "height_Å", "moment_within_its_sphere_μB"], "atoms": [["Ti", 0.0, 0.0, 0.0, 0.07], ["Nb", 0.6736, 0.3473, -0.006, 0.58], ["Nb", 0.3264, 0.6527, 0.006, 0.58], ["Te", 0.2216, 0.4432, -1.888, -0.02], ["Te", 0.889, 0.7779, -1.743, -0.01], ["Te", 0.5553, 0.1106, -1.728, -0.01], ["Te", 0.4447, 0.8894, 1.728, -0.01], ["Te", 0.111, 0.2221, 1.743, -0.01], ["Te", 0.7784, 0.5568, 1.888, -0.02]], "relaxed_in": "r²SCAN+rVV10"}, "bulk_crystal": {"cell": {"a": 14.992, "b": 3.722, "c": 9.413, "beta": 110.95}, "sites": [["Ti", "2a", 0, 0, 0], ["Nb", "4i", 0.3254, 0, 0.6518], ["Te", "4i", 0.0261, 0, 0.3068], ["Te", "4i", 0.3146, 0, 0.3524], ["Te", "4i", 0.3595, 0, 0.9713]], "relaxed_in": "r²SCAN+rVV10", "starting_structure": "a calculated one from the Alexandria database"}}, "values": {"exfoliation_energy_meV_per_Å2": 23.4, "exfoliation_energy_meV_per_atom": 94, "layer_band_gap_eV": 0.0, "layer_states_at_fermi_level_per_eV_per_atom": 0.32, "layer_work_function_eV": 4.89, "layer_magnetic_order": "ferromagnetic", "layer_net_moment_μB_per_formula_unit": 1.64, "layer_thickness_between_outermost_nuclei_Å": 3.78, "layer_strain_when_freed_percent": -0.4, "layer_spacing_in_the_crystal_Å": 6.78, "shortest_contact_between_layers_Å": 3.83}, "ground_state": {"method": "r²SCAN+rVV10", "program": "dft", "energy_above_hull_meV_per_atom": 23, "magnetic_order": "ferromagnetic", "kind_of_order_is_decided_in_this_method": false}, "notes_on_the_results": {"notes": ["The remaining notes are on the crystal's structure and ground state.", "The magnetic order is undecided, since the lowest states are too close to rank with confidence. DFT often gives a metal weak moments that the real one lacks, so this one's may not be real."]}, "run_times": {"this_property": ["r²SCAN+rVV10 single point, 14 runs (9 atoms, spin-polarised): from 26 s (90 k-points, cell with vacuum) to 1.9 min (900 k-points) on 16 vCPUs (AMD EPYC), summing to 18 min.", "r²SCAN+rVV10 relaxation in a fixed cell, 5 runs (9 atoms, 90 k-points, spin-polarised, cell with vacuum): from 33 s to 46 s (both of those: 4 steps) on 16 vCPUs (AMD EPYC), summing to 3.1 min.", "r²SCAN+rVV10 single point with band energies (9 atoms, 90 k-points, bands at 96 k-points, spin-polarised, cell with vacuum): 47 s on 16 vCPUs (AMD EPYC).", "Together these used 5.8 vCPU-hours."]}}